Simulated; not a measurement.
{"formula": "MnIn2Cl4", "space_group": "Pbam", "property": "magnetic ground state among collinear orders", "method": {"name": "r²SCAN+U+rVV10 (U = 1.7 eV on Mn)", "program": "dft", "known_error": "On oxides and halides with a U in our tests, it told rightly whether a magnet has a net moment or is an antiferromagnet in 158 of 184, missed measured ordered moments by 0.3 μB on average, and gave an order to 10 of 11 that really have none. Its competing phases and elements may have used any of our builds. Put on one zero, their energies agreed within 0.13 meV per atom in nine of ten, but about one magnetic run in fifty ended in another state."}, "notes": ["The moments are spins alone, and a site's is that within a sphere whose radius is about 0.4 of its atom's shortest bond.", "A label such as Cl2 counts that element's sites, in the structure's order.", "In our tests on five chlorides and bromides, the gap in r²SCAN with a U was up to 1.5 eV too narrow."], "caution": "Some of these results are doubtful; see the notes after them.", "values": {"magnetic_order": "antiferromagnetic", "kind_of_order_is_decided_in_this_method": true, "net_moment_μB_per_formula_unit": 0.0, "site_moments_μB": {"Mn": [4.47, -4.47], "Cl2": [0.05, -0.05]}, "list_of_orders": [{"order": "the ground state's order (spins opposed in none of the Mn–Mn pairs at 3.80 Å and all at 7.10 Å)", "energy_meV_per_magnetic_atom": -1.1}, {"order": "spins opposed in none of the Mn–Mn pairs at 3.80 Å and half at 7.10 Å", "energy_meV_per_magnetic_atom": -0.7}, {"order": "spins opposed in all of the Mn–Mn pairs at 3.80 Å and none at 7.10 Å", "energy_meV_per_magnetic_atom": -0.4}, {"order": "parallel spins", "energy_meV_per_magnetic_atom": 0}]}, "structure": {"cell": {"a": 8.559, "b": 11.319, "c": 3.797}, "sites": [["Mn", "2a", 0, 0, 0], ["In", "4h", 0.0699, 0.332, 0.5], ["Cl", "4g", 0.1451, 0.8083, 0], ["Cl", "4h", 0.1713, 0.0808, 0.5]], "relaxed_in": "r²SCAN+U+rVV10 (U = 1.7 eV on Mn)", "starting_structure": "a calculated one from the Alexandria database"}, "ground_state": {"method": "r²SCAN+U+rVV10", "program": "dft", "energy_above_hull_meV_per_atom": 8}, "notes_on_the_results": {"notes": ["By their coarse meshes of k-points, the list's energies can be several meV off.", "Spins are parallel out to 3.80 Å, and opposed in all of the Mn–Mn pairs at 7.10 Å and in none at 7.59 Å. The spins form alternating (010) layers, 5.7 Å apart.", "This is the lowest state found from six collinear starts. The list's distances and energies, per Mn, are from rougher runs with fewer k-points, on the structure relaxed from parallel spins. With the full k-points, and relaxed only where that promised a gain, this state lies 1.0 meV per Mn below parallel spins. Relaxing this order promised next to no gain, so its structure is the one to which the parallel start relaxed. The list leaves out further states, from +0.2 up."]}}